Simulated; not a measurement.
{"material": "amorphous SiO₂/largely crystalline HfO₂ with an oxide layer of 75% Al and 25% B", "family": "dipole layers between amorphous silica and largely crystalline hafnia", "design": {"dopant": "Al", "codopant": "B", "share": 25}, "added_cations_1e14_per_cm2": {"Al": 5.44, "B": 1.81}, "method": "Learned potentials made this structure. NEP89 quenched the two films, and PET-MAD relaxed them, and then, with every mass set to 25 u, melted the middle of the stack at 5000 K, held it at 3200 K for 4.5 ps, cooled it to 1400 K in 9 ps and then to 100 K, and relaxed it. r²SCAN at 500 eV (PAW, Γ point, dipole correction) then relaxed it for up to 12 steps, towards 0.12 eV/Å. Atoms tagged 0 stayed where the potentials put them, and those tagged 2 moved as one body. The undoped stacks' and crystalline oxides' values were calculated beforehand in the DFT code, with the same PAW files. A threshold shift is the vacuum step of a blank, which is the same stack with a layer of HfO₂, less this stack's.", "check_against_measurements": "This method missed its check: for six elements, differences between mean shifts were 0.32 V off, where 0.25 was allowed and predicting no change gives 0.44. That supports a large change's direction, and not its size. The other quantities are unchecked. Measured with Al alone, in other stacks: +40 mV for each 10¹⁴/cm² (Suarez-Segovia et al., IEEE Electron Device Letters), and +0.12 V for 0.56 nm of its oxide (Zheng et al., IEEE Transactions on Electron Devices, 2022). No measured shift was compared for B.", "limits": "There is no silicon channel, gate metal or fixed charge, and the layer was put at the interface by hand. The potentials have no explicit long-range electrostatics. PET-MAD's energies favour large dipoles more than r²SCAN's do, so it probably exaggerates differences between layers. The slab's free faces can set its gap. The melt's height is fixed by an assumed volume for each oxide, which the added thickness mostly repeats.", "note": "This is one small glass. Its step scatters from glass to glass by 0.6 to 1.2 V, depending on the layer, so only the mean of many is a prediction. A state's shares are as the DFT code divides it among the atoms, and another division would give other shares.", "zero_of_the_shifts": "The blank only adds HfO₂ to HfO₂, which should shift nothing, yet its vacuum step lies 0.26 ± 0.05 V from that of the stack with no layer, for an unknown cause. So the zero of these shifts is unsure by about that much, and those from the blank were mostly more negative than the measured ones.", "threshold_shift_of_all_cells_V": {"mean": 0.13, "standard_error": 0.077, "cells": 128, "mean_from_the_stack_with_no_layer": 0.394}, "r2SCAN": {"vacuum_step_hafnia_less_silica_eV": -1.443, "slab_gap_eV": 3.98, "highest_filled_state_shares": {"O": 0.94, "Si": 0.01, "Hf": 0.01, "B": 0.0, "Al": 0.04}, "lowest_empty_state_shares": {"O": 0.4, "Si": 0.0, "Hf": 0.6, "B": 0.0, "Al": 0.0}, "threshold_shift_V": -0.18, "largest_force_left_eV_per_angstrom": 0.068, "dopants": {"Al": {"effective_coordination_number": 3.85, "oxygen_bond_angstrom": 1.776, "share_of_its_oxygens_on_Si": 0.39, "share_of_its_oxygens_on_Hf": 0.52}, "B": {"effective_coordination_number": 2.97, "oxygen_bond_angstrom": 1.371, "share_of_its_oxygens_on_Si": 0.0, "share_of_its_oxygens_on_Hf": 0.67}}, "Si_O_Si_bridges": 44, "oxygens_on_one_Si": 8, "O_O_bonds": 0}, "structure_from_the_learned_potentials": {"cell_angstrom": [10.5, 10.5, 28.0], "elements": "O Si O Si O O O Si Si Si Si O O O O O O O Si O O O O O O O O Si Si O O O Si Si Si Si O O O O O Si O Si Si O O Si O O O Si Si Si O O Si O O O O O O O O O O Si Si O O Si O O O O Hf O Hf O Hf O O O O O O O Hf O O O O Hf O Hf Hf Hf Hf Hf O O O O O O O O Hf Hf O O O O O O O O Hf Hf O O Hf O Hf O O Hf O Hf O Hf O O Hf O Hf O Hf Hf O Hf O O O B O O O O Al Al Al Al O O Al O O Al B O O O", "tags": "11100011011101111000110011011101001011001111000111100000000100000100000112211211111112122112122122112222121111211122211212222222211211212212112211111111111111111111", "positions_angstrom": [[8.502, 3.871, 11.685], [2.756, 1.646, 13.861], [6.163, 2.979, 8.937], [8.991, 2.382, 6.197], [5.299, 9.043, 7.096], [9.316, 6.219, 5.111], [3.474, 9.137, 11.319], [8.529, 2.141, 11.563], [4.609, 7.704, 7.679], [1.954, 4.949, 11.21], [4.111, 2.914, 11.647], [1.756, 0.212, 10.308], [9.418, 9.768, 7.458], [0.426, 4.408, 11.812], [7.039, 5.398, 9.618], [5.319, 7.335, 11.756], [4.452, 5.035, 9.351], [3.86, 3.095, 7.984], [1.38, 1.75, 6.556], [6.755, 5.609, 5.104], [3.11, 4.145, 11.945], [4.585, 7.824, 9.272], [10.026, 8.776, 5.11], [5.055, 3.831, 5.845], [5.54, 3.618, 11.276], [8.036, 1.619, 10.118], [8.08, 2.36, 7.551], [4.884, 8.496, 10.721], [9.51, 5.124, 11.229], [9.537, 6.694, 11.728], [10.437, 7.407, 7.309], [7.657, 1.195, 12.623], [5.292, 5.45, 5.777], [2.692, 6.386, 6.128], [2.747, 1.042, 9.308], [8.342, 5.941, 8.737], [6.054, 7.84, 14.795], [9.567, 5.315, 9.614], [0.071, 2.704, 6.469], [8.96, 0.892, 5.492], [1.954, 4.506, 9.637], [2.12, 9.922, 11.675], [1.948, 6.46, 11.618], [9.891, 8.291, 11.333], [9.948, 10.167, 5.96], [8.339, 5.241, 7.296], [8.464, 3.611, 5.278], [7.208, 1.769, 8.742], [8.65, 9.173, 11.76], [0.891, 8.796, 12.047], [4.127, 2.056, 13.033], [4.161, 2.634, 6.462], [5.199, 0.071, 7.611], [8.218, 5.172, 5.677], [0.951, 0.298, 5.958], [2.693, 2.35, 5.791], [10.4, 7.28, 5.678], [2.547, 5.174, 7.221], [3.906, 0.121, 8.589], [10.283, 8.505, 9.759], [8.208, 7.57, 8.578], [5.4, 6.366, 7.144], [3.919, 6.022, 5.094], [6.625, 0.3, 8.319], [1.715, 1.569, 8.119], [3.495, 2.062, 10.381], [4.995, 1.237, 6.485], [9.597, 8.398, 8.308], [3.162, 4.442, 8.549], [3.12, 7.67, 7.022], [1.366, 6.71, 5.276], [5.844, 4.313, 9.805], [0.656, 7.182, 14.308], [1.924, 9.686, 22.902], [1.924, 6.188, 22.906], [5.91, 1.043, 17.504], [4.139, 4.325, 18.677], [1.922, 2.686, 22.902], [4.331, 7.764, 18.733], [8.32, 9.762, 19.051], [4.38, 0.978, 18.816], [3.063, 6.1, 19.1], [0.09, 2.79, 19.269], [5.995, 7.782, 17.574], [0.839, 0.919, 17.637], [4.329, 4.438, 20.893], [5.557, 6.012, 19.192], [9.578, 4.444, 20.891], [3.074, 7.937, 22.478], [2.749, 10.227, 18.555], [7.886, 4.944, 17.275], [9.582, 7.936, 20.893], [0.213, 7.586, 17.015], [3.071, 0.936, 22.475], [6.849, 0.939, 21.089], [9.588, 7.768, 15.273], [0.488, 9.686, 21.373], [5.739, 6.188, 21.377], [9.495, 7.959, 18.678], [6.955, 9.661, 17.555], [9.575, 0.943, 20.89], [1.604, 4.438, 21.088], [9.615, 9.69, 22.841], [9.613, 2.69, 22.842], [3.073, 7.793, 17.243], [9.616, 6.188, 22.848], [10.351, 3.924, 16.876], [9.272, 9.671, 14.592], [8.358, 0.892, 14.932], [9.347, 4.432, 18.773], [6.853, 4.439, 21.087], [2.525, 4.572, 17.013], [0.315, 6.1, 19.107], [5.416, 4.089, 17.249], [4.325, 0.938, 20.892], [7.176, 6.188, 22.905], [4.366, 9.689, 22.85], [5.402, 2.711, 19.346], [8.772, 4.198, 15.585], [8.32, 0.938, 22.474], [0.447, 9.7, 19.145], [4.366, 6.185, 22.846], [8.325, 7.937, 22.477], [1.608, 7.937, 21.086], [3.071, 4.436, 22.476], [7.172, 2.69, 22.903], [6.856, 7.936, 21.088], [5.735, 2.689, 21.376], [7.174, 9.686, 22.903], [9.419, 1.096, 18.707], [8.66, 0.597, 16.896], [5.736, 9.687, 21.377], [8.289, 6.401, 19.132], [6.758, 10.078, 15.468], [0.486, 2.688, 21.373], [8.102, 2.695, 18.572], [8.323, 4.438, 22.476], [1.6, 0.937, 21.086], [1.758, 2.696, 16.847], [0.488, 6.189, 21.377], [3.03, 2.492, 18.358], [1.783, 6.368, 17.56], [4.33, 7.943, 20.895], [4.362, 2.687, 22.845], [2.235, 0.307, 13.043], [6.332, 9.137, 14.572], [9.525, 2.686, 14.323], [8.336, 8.166, 17.01], [1.667, 2.82, 13.707], [2.823, 1.617, 15.498], [1.84, 7.411, 13.098], [4.974, 7.81, 13.381], [7.122, 10.023, 11.948], [6.914, 6.283, 18.001], [3.338, 7.796, 13.779], [7.4, 2.69, 15.786], [6.6, 2.759, 17.431], [10.077, 1.8, 11.773], [8.739, 5.978, 14.816], [0.163, 2.888, 12.963], [1.429, 10.414, 18.411], [5.382, 9.645, 19.174], [6.03, 9.541, 13.281], [5.991, 9.673, 10.676]]}, "structure_after_r2SCAN": {"cell_angstrom": [10.5, 10.5, 28.0], "elements": "O Si O Si O O O Si Si Si Si O O O O O O O Si O O O O O O O O Si Si O O O Si Si Si Si O O O O O Si O Si Si O O Si O O O Si Si Si O O Si O O O O O O O O O O Si Si O O Si O O O O Hf O Hf O Hf O O O O O O O Hf O O O O Hf O Hf Hf Hf Hf Hf O O O O O O O O Hf Hf O O O O O O O O Hf Hf O O Hf O Hf O O Hf O Hf O Hf O O Hf O Hf O Hf Hf O Hf O O O B O O O O Al Al Al Al O O Al O O Al B O O O", "tags": "11100011011101111000110011011101001011001111000111100000000100000100000112211211111112122112122122112222121111211122211212222222211211212212112211111111111111111111", "positions_angstrom": [[8.58, 3.85, 11.685], [2.879, 1.584, 13.811], [6.152, 2.989, 8.894], [8.991, 2.382, 6.197], [5.299, 9.043, 7.096], [9.316, 6.219, 5.111], [3.536, 9.085, 11.306], [8.6, 2.124, 11.522], [4.609, 7.704, 7.679], [2.027, 4.921, 11.165], [4.172, 2.897, 11.628], [1.799, 0.189, 10.304], [9.418, 9.768, 7.458], [0.508, 4.408, 11.785], [7.043, 5.393, 9.606], [5.431, 7.281, 11.669], [4.447, 5.033, 9.356], [3.86, 3.095, 7.984], [1.38, 1.75, 6.556], [6.755, 5.609, 5.104], [3.199, 4.156, 11.912], [4.594, 7.814, 9.261], [10.026, 8.776, 5.11], [5.055, 3.831, 5.845], [5.599, 3.598, 11.25], [8.004, 1.625, 10.113], [8.08, 2.36, 7.551], [4.948, 8.471, 10.695], [9.573, 5.114, 11.226], [9.615, 6.68, 11.736], [10.437, 7.407, 7.309], [7.798, 1.126, 12.596], [5.292, 5.45, 5.777], [2.692, 6.386, 6.128], [2.757, 1.048, 9.3], [8.342, 5.941, 8.737], [6.287, 7.656, 14.678], [9.577, 5.327, 9.614], [0.071, 2.704, 6.469], [8.96, 0.892, 5.492], [1.952, 4.422, 9.618], [2.19, 9.884, 11.647], [2.072, 6.46, 11.448], [9.976, 8.266, 11.32], [9.948, 10.167, 5.96], [8.339, 5.241, 7.296], [8.464, 3.611, 5.278], [7.196, 1.775, 8.729], [8.725, 9.149, 11.719], [0.982, 8.743, 12.016], [4.252, 2.005, 12.986], [4.161, 2.634, 6.462], [5.199, 0.071, 7.611], [8.218, 5.172, 5.677], [0.951, 0.298, 5.958], [2.693, 2.35, 5.791], [10.4, 7.28, 5.678], [2.547, 5.174, 7.221], [3.906, 0.121, 8.589], [10.326, 8.48, 9.739], [8.208, 7.57, 8.578], [5.4, 6.366, 7.144], [3.919, 6.022, 5.094], [6.625, 0.3, 8.319], [1.715, 1.569, 8.119], [3.517, 2.058, 10.373], [4.995, 1.237, 6.485], [9.597, 8.398, 8.308], [3.162, 4.442, 8.549], [3.12, 7.67, 7.022], [1.366, 6.71, 5.276], [5.85, 4.311, 9.783], [0.918, 6.908, 14.152], [2.386, 9.42, 22.74], [2.386, 5.922, 22.745], [6.298, 0.789, 17.372], [4.518, 4.091, 18.546], [2.384, 2.42, 22.741], [4.738, 7.537, 18.575], [8.742, 9.52, 18.933], [4.779, 0.723, 18.67], [3.469, 5.902, 18.979], [0.61, 2.554, 19.009], [6.409, 7.526, 17.43], [1.238, 0.567, 17.532], [4.791, 4.172, 20.731], [5.964, 5.77, 19.062], [10.04, 4.178, 20.73], [3.536, 7.671, 22.316], [3.187, 9.915, 18.409], [8.225, 4.652, 17.203], [10.044, 7.67, 20.732], [0.6, 7.328, 16.867], [3.533, 0.67, 22.314], [7.311, 0.673, 20.928], [9.919, 7.569, 15.157], [0.95, 9.42, 21.211], [6.201, 5.922, 21.216], [9.916, 7.701, 18.54], [7.36, 9.418, 17.438], [10.037, 0.677, 20.728], [2.066, 4.172, 20.926], [10.077, 9.424, 22.679], [10.075, 2.425, 22.681], [3.501, 7.532, 17.066], [10.078, 5.922, 22.687], [10.68, 3.73, 16.736], [9.618, 9.479, 14.48], [8.674, 0.695, 14.824], [9.738, 4.204, 18.63], [7.315, 4.173, 20.925], [2.891, 4.314, 16.989], [0.732, 5.856, 18.97], [5.781, 3.874, 17.12], [4.787, 0.672, 20.731], [7.638, 5.922, 22.744], [4.828, 9.423, 22.689], [5.882, 2.462, 19.16], [9.065, 3.984, 15.475], [8.782, 0.672, 22.313], [0.909, 9.339, 19.016], [4.828, 5.92, 22.684], [8.787, 7.671, 22.315], [2.07, 7.671, 20.925], [3.533, 4.17, 22.315], [7.634, 2.424, 22.742], [7.318, 7.67, 20.927], [6.197, 2.423, 21.215], [7.636, 9.421, 22.742], [9.823, 0.816, 18.561], [9.046, 0.357, 16.777], [6.198, 9.421, 21.216], [8.698, 6.153, 18.986], [7.114, 9.849, 15.359], [0.948, 2.422, 21.212], [8.546, 2.43, 18.498], [8.785, 4.172, 22.314], [2.062, 0.671, 20.924], [1.985, 2.499, 16.971], [0.95, 5.923, 21.215], [3.427, 2.243, 18.344], [2.196, 6.142, 17.426], [4.792, 7.678, 20.734], [4.824, 2.422, 22.683], [2.34, 0.233, 13.024], [6.576, 8.954, 14.484], [9.748, 2.496, 14.182], [8.737, 7.952, 16.891], [1.827, 2.75, 13.529], [2.913, 1.551, 15.439], [2.06, 7.326, 12.972], [5.154, 7.702, 13.315], [7.201, 9.994, 11.892], [7.298, 6.028, 17.88], [3.525, 7.687, 13.726], [7.75, 2.435, 15.756], [6.963, 2.531, 17.413], [10.164, 1.794, 11.595], [9.016, 5.783, 14.766], [0.325, 2.804, 12.809], [1.857, 10.074, 18.273], [5.818, 9.394, 19.031], [6.172, 9.424, 13.241], [6.037, 9.663, 10.649]]}, "run_times": ["melt and quench of 2 cells with the learned potential PET-MAD, 64 runs (164 atoms): 2,180 to 7,327 s each on 4 vCPUs (AMD EPYC, Intel Xeon).", "r²SCAN relaxation, 128 runs (164 atoms): 112 to 1,046 s each on 16 vCPUs (AMD EPYC, Intel Xeon).", "HSE06 single point, 4 runs (164 atoms): 366 to 703 s each on 16 vCPUs (AMD EPYC)."]}